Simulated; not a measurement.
{"formula": "B2CS", "space_group": "I-42d", "property": "point defect", "of": {"defect": "S on C's site"}, "method": {"name": "r²SCAN supercell at one k-point, searched from several starting structures in PBEsol, corrected for its size, and set against HSE06's band edges", "program": "VASP 6.6.1, with our DFT code for the band edges and the permittivity, and pydefect 0.10.1 for the correction"}, "notes": ["Charges from +2 to 0 were calculated, in a supercell of 96 atoms whose images lie 9.7 Å apart. There, at one mean-value k-point, away from Γ, VASP relaxed seven defect structures with PBEsol, and then, with r²SCAN, the best at each charge that the defect held. A relaxation stops, often at its first step in the second functional, once it is predicted to gain under 4 meV more in the first or 8 meV in the second, and that gain is counted. One that runs out of steps may have up to 50 meV left. The size correction (after Kumagai and Oba) uses a static permittivity of 8.2 to 9.3 by axis.", "Only the nearest neighbours are listed, so longer bonds may be left out.", "The remaining notes are on the crystal's structure and ground state.", "The gap in r²SCAN is typically 20 to 30% too narrow, by our tests."], "caution": "Some of these results are doubtful; see the notes after them.", "structure": {"cell": {"a": 4.149, "c": 8.201}, "sites": [["B", "8d", 0.1853, 0.25, 0.125], ["C", "4a", 0, 0, 0], ["S", "4b", 0, 0, 0.5]], "relaxed_in": "r²SCAN", "starting_structure": "a calculated one from the Alexandria database"}, "values": {"host_band_gap_eV": 2.22, "stable_charges": [2, 1], "further_charges_may_be_stable": true, "transition_levels": [{"charges": "+2/+1", "above_valence_band_eV": null, "below_conduction_band_eV": null}], "formation_energy_with_fermi_level_at_valence_band_top_eV": {"+2": 0.64, "+1": null}, "formation_energy_with_fermi_level_in_mid_gap_eV": 2.86, "growth_for_these_energies": {"favours_the_defect": "most", "chemical_potentials_from_elements_at_0_K_eV": {"S": -0.71, "C": 0.0}, "in_equilibrium_with": ["the phases into which the crystal would decompose, in its place", "elemental C", "solid BS from our own calculations", "solid B₆S from our own calculations"]}}, "ground_state": {"method": "r²SCAN", "program": "our DFT code", "energy_above_hull_meV_per_atom": 75, "magnetic_order": "none"}, "notes_on_the_results": {"notes": ["Aligned by the mean electrostatic potential, HSE06's valence-band top lies 0.47 eV below r²SCAN's, and its conduction-band bottom 0.12 eV above r²SCAN's, whose gap is 1.63 eV with the supercell's settings. Unless it is said below, a deep level stays put while those edges move, so its depth changes by that edge's shift.", "The level (+2/+1) isn't settled: at a charge of +1, no state was found that holds its electron, but with a calculated band mass of 0.39 free-electron masses that would be bound too tightly for a hydrogen-like model. It isn't known whether the defect can turn negative.", "At a charge of +2, it has 4 B at 1.92 Å, where C had 4 B at 1.65 Å.", "These energies put the crystal 75 meV per atom above its competing phases of other formulas, so it is taken as level with them, which narrows the chemical potentials' range or fixes them.", "These further numbers aren't settled. With a calculated band mass of 0.39 free-electron masses, a hydrogen-like model would bind the electron at a charge of +1 by roughly 0.27 eV, though it doesn't hold for so tight an orbit.", "Whether a charge more negative than +1 is stable isn't known, since that turns on an energy that this method can't give.", "These numbers aren't settled, and are only for information. With the Fermi level at the valence-band top, the formation energy came out at 2.61 eV or less at a charge of +1 and 4.76 eV or less at 0. A bound isn't a run's energy, but that of the next charge with a weakly bound carrier added.", "No growth is in equilibrium with so unstable a crystal. Its own atoms' chemical potentials are on average 0.07 eV higher than those that are used, and one element's may be many times that, which would shift the formation energies, but not the levels. The supercell's shape and volume were held, and the strain around this S reaches its images, so the formation energies may be too high or too low."], "on_the_method": {"known_error": "This sort of defect wasn't checked systematically, but donors' levels deeper than 0.1 eV were 0.4 eV from measured ones on average, and anion vacancies' 0.6 eV; formation energies were 0.5 eV off for Schottky and Frenkel pairs, nearly all in halides, and a like calculation of neutral oxygen vacancies was 0.8 eV off."}}, "run_times": {"this_property": ["Our DFT code, r²SCAN single point (8 atoms, 128 k-points): 4 s on 4 vCPUs (Intel Xeon).", "Our DFT code, HSE06 single point with band energies (8 atoms, 147 k-points, bands at 1 k-point): 2.6 min on 16 vCPUs (Intel Xeon).", "Our DFT code, r²SCAN single point with band energies (8 atoms, 245 k-points, bands at 4 k-points): 5 s on 4 vCPUs (Intel Xeon).", "Our DFT code, r²SCAN DFPT Γ-point phonons, permittivity and Born charges with their ground state (8 atoms, 200 k-points, 11×11×11 k-mesh for the density and further k-points of its own for the field's response): 18 s on 16 vCPUs (AMD EPYC).", "pydefect, finite-size charge corrections, 5 runs: 2 to 3 s each on 4 vCPUs (AMD EPYC), summing to 11 s.", "Its runs, timed or not, include those on the perfect crystal, and any on an element, but not those behind its hull of competing phases."]}}